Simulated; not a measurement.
{"formula": "BeB2H6", "space_group": "Ibam", "property": "relaxed structure and formation energy", "method": {"name": "r²SCAN+rVV10", "program": "dft", "known_error": "On molecular and organic crystals with hydrogen in our tests, none with a Hubbard U, it put 14 formation energies 0.1 eV per atom below their measured enthalpies, and made volumes 5% too small, on average. Its competing phases and elements may have used any of our builds. Put on one zero, their energies agreed within 0.13 meV per atom in nine of ten, but about one magnetic run in fifty ended in another state."}, "notes": ["A learned potential took the relaxation's first steps, and DFT finished it. No distortion of lower symmetry was looked for, except any that an order of spins or orbitals brings, so the crystal may be unstable against one.", "The hull is built from a list of measured and predicted phases of these elements, in the same method. Most of those were relaxed by a learned potential and then loosely by DFT, which in a few left the potential's cell as it was.", "The formation energy leaves out zero-point energy, which matters with so much hydrogen.", "A label such as H1 counts that element's sites, in the structure's order.", "The formation energy is relative to hcp Be, α-rhombohedral B and H₂ molecules.", "The gap in r²SCAN+rVV10 is typically 20 to 30% too narrow, by our tests."], "caution": "Some of these results are doubtful; see the notes after them.", "structure": {"cell": {"a": 4.299, "b": 10.47, "c": 6.68}, "sites": [["Be", "4a", 0, 0, 0.25], ["B", "8j", 0.0873, 0.0792, 0], ["H", "8j", 0.096, 0.834, 0], ["H", "16k", 0.2308, 0.4099, 0.3586]], "relaxed_in": "r²SCAN+rVV10", "before_relaxation": {"source": "a calculated one from the Alexandria database", "space_group": "C2/c", "cell": {"a": 6.642, "b": 9.965, "c": 5.518, "beta": 114.13}, "sites": [["Be", "4e", 0, 0.2498, 0.25], ["B", "8f", 0.2245, 0.1671, 0.5505], ["H", "8f", 0.0277, 0.1543, 0.5088], ["H", "8f", 0.1902, 0.3418, 0.2041], ["H", "8f", 0.2171, 0.4255, 0.5466]]}}, "values": {"formation_energy_eV_per_atom": -0.097, "energy_above_hull_meV_per_atom": 41, "cohesive_energy_eV_per_atom": 3.49, "band_gap_eV": 5.63, "gap_is_direct": false, "least_direct_gap_eV": 5.72, "density_g_per_cm3": 0.81, "volume_Å3_per_atom": 8.35, "magnetic_order": "none", "dimensions_of_bonding": 1, "is_polar": false, "nearest_neighbours_Å": {"B–H": 1.2, "Be–H": 1.66}, "neighbours": {"Be": "4 H at 1.66 Å [BeH₄, with angles of 92, 111 and 128°]", "B": "3 H (1 at 1.20 and 2 at 1.23 Å) and 1 B at 1.82 Å", "H1": "1 B at 1.20 Å", "H2": "1 B at 1.23 Å and 1 Be at 1.66 Å"}, "shortest_distances_of_other_pairs_Å": {"Be–Be": 3.34}, "lowest_mixture_of_other_formulas": [{"formula": "Be(BH4)2", "space_group": "I4_1cd", "share_of_atoms": 0.658, "formation_energy_eV_per_atom": -0.129}, {"formula": "BeB12H12", "space_group": "C2/c", "share_of_atoms": 0.214, "formation_energy_eV_per_atom": -0.193, "structure_is_by_analogy": true}, {"formula": "BeH2", "space_group": "Ibam", "share_of_atoms": 0.128, "formation_energy_eV_per_atom": -0.096, "structure_is_from": "the Materials Project"}], "energy_above_that_mixture_meV_per_atom": 41}, "notes_on_the_results": {"notes": ["The crystal's relaxation moved far from the starting structure.", "The crystal's relaxation began in space group C2/c with 18 atoms in the primitive cell, and ended within 0.03 Å of the higher symmetry of space group Ibam.", "Through its 4 H, Be shares corners with 4 B. Through its 3 H, B shares corners with 2 Be.", "The strongest bonds, judged by their lengths, form chains, and the shortest contact between those is H–H at 2.46 Å. Between atoms other than H it is B–B at 3.92 Å.", "No other structure of this formula was found to lie lower.", "No moments survive from a start with parallel spins.", "The band gap is indirect, from Γ to the zone-boundary point k = (0.5, 0.5, 0). The least direct gap lies at the zone-boundary point k = (0.5, 0.5, 0). Here k is in the reciprocal axes of the conventional cell."]}, "run_times": {"relaxation_and_ground_state": ["The learned potential PET-MAD, first guess at the structure, which DFT may not use (18 atoms): 15 s on 4 vCPUs (AMD EPYC).", "r²SCAN+rVV10 single point (18 atoms, 60 k-points, spin-polarised): 5 s on 16 vCPUs (AMD EPYC).", "r²SCAN+rVV10 relaxation, 3 runs (18 atoms): from 7 s (72 k-points, 2 steps) to 14 s (60 k-points, 15 steps) on 16 vCPUs (AMD EPYC), summing to 28 s.", "r²SCAN+rVV10 single point with band energies, 2 runs (18 atoms, 72 k-points): 5 s (bands at 43 k-points) and 6 s (bands at 124 k-points) on 16 vCPUs (AMD EPYC).", "r²SCAN+rVV10 single point with band energies (18 atoms, 72 k-points, bands at 15 k-points): 7 s on 4 vCPUs (AMD EPYC).", "Together these used 13 vCPU-minutes."]}}